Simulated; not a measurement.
{"formula": "Na3B7O12", "space_group": "P-1", "property": "relaxed structure and formation energy", "method": {"name": "r²SCAN", "program": "dft", "known_error": "On oxides and halides in our tests, it missed measured formation enthalpies by 0.07 eV per atom and volumes by 1% on average. Its competing phases and elements may have used any of our builds. Put on one zero, their energies agreed within 0.13 meV per atom in nine of ten, but about one magnetic run in fifty ended in another state."}, "notes": ["A learned potential took the relaxation's first steps, and DFT finished it. No distortion of lower symmetry was looked for, except any that an order of spins or orbitals brings, so the crystal may be unstable against one.", "The hull is built from a list of measured and predicted phases of these elements, in the same method. Most of those were relaxed by a learned potential and then loosely by DFT, which in a few left the potential's cell as it was.", "A label such as Na1 counts that element's sites, in the structure's order.", "The formation energy is relative to bcc Na, α-rhombohedral B and O₂ molecules.", "Our list of phases has no other structure of this formula, so none was compared.", "The gap in r²SCAN is typically 20 to 30% too narrow, by our tests."], "structure": {"cell": {"a": 6.649, "b": 8.226, "c": 8.867, "alpha": 95.55, "beta": 100.54, "gamma": 99.5}, "sites": [["Na", "2i", 0.0514, 0.0811, 0.2882], ["Na", "2i", 0.2659, 0.2293, 0.9786], ["Na", "2i", 0.4322, 0.268, 0.6638], ["B", "2i", 0.0989, 0.731, 0.2463], ["B", "2i", 0.1586, 0.4504, 0.2936], ["B", "2i", 0.1881, 0.4947, 0.725], ["B", "2i", 0.2729, 0.8708, 0.0487], ["B", "2i", 0.2886, 0.8468, 0.527], ["B", "2i", 0.4021, 0.9538, 0.8086], ["B", "2i", 0.4888, 0.3052, 0.3061], ["O", "2i", 0.045, 0.5946, 0.6839], ["O", "2i", 0.0994, 0.8154, 0.1067], ["O", "2i", 0.1242, 0.3375, 0.7595], ["O", "2i", 0.1735, 0.8572, 0.3846], ["O", "2i", 0.219, 0.5979, 0.2433], ["O", "2i", 0.2396, 0.9221, 0.9052], ["O", "2i", 0.2756, 0.3315, 0.3165], ["O", "2i", 0.2837, 0.9614, 0.65], ["O", "2i", 0.3946, 0.5411, 0.7325], ["O", "2i", 0.4122, 0.7305, 0.5431], ["O", "2i", 0.4638, 0.1655, 0.1883], ["O", "2i", 0.4706, 0.8771, 0.1342]], "relaxed_in": "r²SCAN", "before_relaxation": {"source": "a measured one from the Crystallography Open Database", "space_group": "P-1", "cell": {"a": 6.638, "b": 8.249, "c": 8.836, "alpha": 95.88, "beta": 100.68, "gamma": 99.69}, "sites": [["Na", "2i", 0.0549, 0.0793, 0.2879], ["Na", "2i", 0.2707, 0.2383, 0.9842], ["Na", "2i", 0.4294, 0.2696, 0.6638], ["B", "2i", 0.098, 0.7267, 0.2424], ["B", "2i", 0.1595, 0.4492, 0.2942], ["B", "2i", 0.1884, 0.4981, 0.7274], ["B", "2i", 0.2732, 0.8685, 0.0467], ["B", "2i", 0.2866, 0.8449, 0.5248], ["B", "2i", 0.4028, 0.9547, 0.8074], ["B", "2i", 0.4887, 0.3036, 0.3076], ["O", "2i", 0.0438, 0.595, 0.6821], ["O", "2i", 0.0984, 0.8102, 0.1024], ["O", "2i", 0.126, 0.3429, 0.7649], ["O", "2i", 0.1705, 0.8533, 0.3817], ["O", "2i", 0.219, 0.5942, 0.2399], ["O", "2i", 0.2405, 0.9203, 0.9033], ["O", "2i", 0.2767, 0.3319, 0.3194], ["O", "2i", 0.2834, 0.9612, 0.6477], ["O", "2i", 0.3953, 0.5451, 0.7351], ["O", "2i", 0.4096, 0.7288, 0.5412], ["O", "2i", 0.4594, 0.1618, 0.1907], ["O", "2i", 0.4713, 0.8758, 0.1341]]}}, "values": {"formation_energy_eV_per_atom": -2.548, "energy_above_hull_meV_per_atom": 0, "cohesive_energy_eV_per_atom": 6.21, "band_gap_eV": 5.54, "gap_is_direct": false, "least_direct_gap_eV": 5.62, "density_g_per_cm3": 2.4, "volume_Å3_per_atom": 10.6, "magnetic_order": "none", "dimensions_of_bonding": 3, "is_polar": false, "nearest_neighbours_Å": {"B–O": 1.35, "Na–O": 2.23}, "neighbours": {"Na1": "7 O (4 at 2.30 to 2.37 and 3 at 2.69 to 3.03 Å) [1 more O at 3.41 Å]", "Na2": "6 O (5 at 2.23 to 2.52 and 1 at 3.02 Å) [1 more O at 3.28 Å]", "Na3": "8 O (6 at 2.27 to 2.53 and 2 at 3.06 to 3.19 Å) [2 more O at 3.51 to 3.60 Å]", "B1, B6 and B7": "4 O at 1.43 to 1.50 Å", "B2, B3, B4 and B5": "3 O at 1.35 to 1.40 Å", "O1": "2 B at 1.38 and 1.40 Å (120° apart) and 1 Na at 2.84 Å", "O2": "2 B at 1.38 and 1.48 Å (125° apart) and 2 Na at 2.36 and 2.69 Å", "O3, O6, O8 and O12": "2 B at 1.37 to 1.50 Å (116 to 125° apart) and 2 Na at 2.30 to 2.53 Å", "O4, O5, O9 and O10": "2 B at 1.35 to 1.48 Å (122 to 130° apart) and 1 Na at 2.27 to 2.36 Å", "O7": "2 B at 1.35 and 1.49 Å (139° apart) and 3 Na (1 at 2.30, 1 at 3.02 and 1 at 3.19 Å)", "O11": "2 B at 1.43 and 1.44 Å (124° apart) and 2 Na at 2.23 and 3.03 Å"}, "shortest_distances_of_other_pairs_Å": {"Na–B": 2.74, "Na–Na": 3.21}, "lowest_mixture_of_other_formulas": [{"formula": "Na2B4O7", "space_group": "P-1", "share_of_atoms": 0.739, "formation_energy_eV_per_atom": -2.533, "structure_is_from": "the Materials Project"}, {"formula": "Na2B8O13", "space_group": "P2_1/c", "share_of_atoms": 0.261, "formation_energy_eV_per_atom": -2.567, "structure_is_from": "the Materials Project"}], "energy_above_that_mixture_meV_per_atom": -6}, "measured": ["Measured at an unlisted temperature: a = 6.638 Å, b = 8.249 Å, c = 8.836 Å, α = 95.88°, β = 100.68° and γ = 99.69° (Penin et al., Journal of Alloys and Compounds 363, 104, 2004; COD 1534009). The relaxed volume is 0.4% larger. In the measured cell, the relaxed fractional coordinates put every atom within 0.09 Å of its measured place.", "Measured on (Na2O)0.30(B2O3)0.70 (alloy, amorphous): density 2.34 g/cm³ (annealed glass, batch composition, Archimedes in kerosene).", "Measured: volume 10.55 Å³/atom (diffraction)."], "notes_on_the_results": {"notes": ["Through its 7 O, Na1 shares edges with 2 Na and 4 B, and corners with 3 Na and 6 B. Through its 6 O, Na2 shares edges with 3 Na and 3 B, and corners with 1 Na (Na–O–Na 146°) and 6 B. Through its 8 O, Na3 shares edges with 1 Na and 5 B, and corners with 4 Na and 6 B. Through its 3 to 4 O, each B shares edges with 0 to 3 Na, and corners with 1 to 6 Na and 3 to 4 B (B–O–B 116 to 139°).", "The relaxed crystal is itself among the listed phases, one from the Materials Project, and the Materials Project or the COD lists a sample in its space group.", "No moments survive from a start with parallel spins.", "The band gap is indirect, from a point near k = (0.23, 0.31, −0.42) to Γ. The least direct gap lies at Γ. Here k is in the reciprocal axes of the conventional cell."]}, "run_times": {"relaxation_and_ground_state": ["The learned potential PET-MAD, first guess at the structure, which DFT may not use (44 atoms): 18 s on 4 vCPUs (Intel Xeon).", "r²SCAN single point, 2 runs (44 atoms): 12 s (24 k-points, spin-polarised) and 23 s (96 k-points) on 16 vCPUs (AMD EPYC).", "r²SCAN relaxation (44 atoms, 24 k-points, 7 steps): 20 s on 16 vCPUs (AMD EPYC).", "r²SCAN single point with band energies, 3 runs (44 atoms, 24 k-points): from 10 s (bands at 15 k-points) to 25 s (bands at 69 k-points) on 16 vCPUs (AMD EPYC), summing to 47 s.", "Together these used 28 vCPU-minutes."]}}